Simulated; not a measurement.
{"formula": "SbO2F", "space_group": "Cc", "property": "Seebeck coefficient against doping and temperature", "of": {"carriers": "holes"}, "method": {"name": "Boltzmann equation at a constant relaxation time, on HSE06's bands with spin–orbit coupling, as our own script fitted them to its levels and r²SCAN's", "program": "The DFT code and BoltzTraP2 26.3.1", "known_error": "In our only tests with gaps over 1 eV in r²SCAN, on three oxides and TiCoSb, whose gaps reach 2.2 eV, it fell short of all 14 measured coefficients, typically by a third."}, "notes": ["BoltzTraP2 interpolated the bands from 239 k-points that symmetry leaves distinct, and misses further points near the edges by about 1 meV.", "Each mass is that of one parabolic band with as many holes and the same conductivity or Seebeck coefficient.", "The values without an axis are for grains of all orientations side by side. In so low a symmetry the axes are the conductivity's principal ones, which are found anew at each doping and temperature.", "While one sign of carrier conducts, the coefficient depends on how the relaxation time changes with energy, and not on its length. The second set of values has scattering in proportion to the density of states, which in doped crystals missed measurements by more, nearly always falling short, and sometimes had the wrong sign.", "Doping only moves the Fermi level in the static crystal's bands, which is crude at 10²¹ per cm³. Phonon drag and polarons are left out, and whether the crystal can be so doped or so heated isn't calculated.", "The remaining notes are on the crystal's structure and ground state.", "The gap in r²SCAN is typically 20 to 30% too narrow, by our tests."], "caution": "Some of these results are doubtful; see the notes after them.", "values": {"net_doping_per_cm3": [1e+18, 1e+19, 1e+20, 1e+21], "seebeck_coefficient_microvolt_per_K": {"300 K": [798, 600, 402, 214], "600 K": [876, 678, 480, 283], "900 K": [909, 711, 512, 314]}, "seebeck_coefficient_with_scattering_by_density_of_states_microvolt_per_K": {"300 K": [713, 515, 319, 140], "600 K": [828, 630, 432, 240], "900 K": [886, 688, 490, 295]}, "seebeck_coefficient_by_axis_microvolt_per_K": {"best conducting": {"300 K": [791, 593, 396, 206], "600 K": [871, 673, 475, 278], "900 K": [905, 707, 509, 311]}, "second": {"300 K": [819, 621, 424, 234], "600 K": [881, 683, 484, 286], "900 K": [907, 708, 510, 311]}, "third": {"300 K": [794, 596, 399, 217], "600 K": [890, 691, 493, 298], "900 K": [926, 728, 530, 332]}}, "conductivity_over_relaxation_time_1e18_per_ohm_m_s": {"300 K": [0.0041, 0.041, 0.41, 3.8], "600 K": [0.0027, 0.027, 0.27, 2.6], "900 K": [0.0021, 0.021, 0.21, 2.0]}, "conductivity_over_relaxation_time_by_axis_1e18_per_ohm_m_s": {"best conducting": {"300 K": [0.0079, 0.079, 0.78, 7.2], "600 K": [0.0049, 0.049, 0.49, 4.7], "900 K": [0.0037, 0.037, 0.37, 3.6]}, "second": {"300 K": [0.0027, 0.027, 0.27, 2.6], "600 K": [0.002, 0.02, 0.2, 1.9], "900 K": [0.0015, 0.015, 0.15, 1.5]}, "third": {"300 K": [0.0018, 0.018, 0.18, 1.6], "600 K": [0.0012, 0.012, 0.12, 1.2], "900 K": [0.001, 0.01, 0.1, 1.0]}}, "fermi_level_below_the_valence_band_top_eV": {"300 K": [-0.17, -0.11, -0.05, 0.01], "600 K": [-0.42, -0.3, -0.18, -0.06], "900 K": [-0.68, -0.5, -0.32, -0.14]}, "conductivity_mass_in_electron_masses": {"300 K": [6.8, 6.8, 6.9, 7.4], "600 K": [10, 10, 10, 11], "900 K": [14, 14, 14, 14]}, "seebeck_mass_in_electron_masses": {"300 K": [11, 11, 11, 11], "600 K": [9.7, 9.7, 9.7, 9.6], "900 K": [8.3, 8.3, 8.3, 8.2]}, "highest_power_factor_over_relaxation_time_1e10_W_per_m_K2_s": {"300 K": 17, "600 K": 21, "900 K": 20}, "doping_at_that_power_factor_per_cm3": {"300 K": 1e+21, "600 K": 1e+21, "900 K": 1e+21}, "seebeck_coefficient_at_that_power_factor_microvolt_per_K": {"300 K": 214, "600 K": 283, "900 K": 314}, "gap_of_these_bands_eV": 3.23}, "structure": {"cell": {"a": 8.618, "b": 5.17, "c": 5.468, "beta": 124.58}, "sites": [["Sb", "4a", 0, 0.2185, 0], ["O", "4a", 0.0665, 0.0781, 0.7489], ["O", "4a", 0.2403, 0.3804, 0.2622], ["F", "4a", 0.4315, 0.0559, 0.7495]], "relaxed_in": "r²SCAN", "starting_structure": "a calculated one from the Materials Project"}, "ground_state": {"method": "r²SCAN", "program": "dft", "energy_above_hull_meV_per_atom": 24, "magnetic_order": "none"}, "notes_on_the_results": {"notes": ["The holes are so heavy that they may hop rather than move in bands, which the calculation assumes.", "The bands are r²SCAN's, corrected by a fit to HSE06's own levels at 63 k-points. Near the edges the fit misses a point that is left out of it by about 5 meV, on average.", "The bands have a gap of 3.23 eV, against a gap of 2.19 eV in r²SCAN with spin–orbit coupling.", "Within 0.3 eV of their top, the valence bands have maxima at a point near k = (0, 0.27, 0) (2 valleys), at Γ (one valley, 0.07 eV lower), at the zone-boundary point k = (1, 0, 0) (one valley, in one spin–orbit branch, 0.07 eV lower) and at Γ (one valley, 0.24 eV lower). Here k is in the reciprocal axes of the conventional cell. Valleys with a barrier of under 15 meV between them count as one. Where the coupling parts the spins, a valley that is named for a point may lie beside it.", "The highest power factor is sought among the dopings of 10¹⁷ to 10²¹ per cm³ that give the coefficient the carriers' own sign, and leave the Fermi level within 0.5 eV of the gap. At 300, 600 and 900 K it is still rising at one of those limits.", "The remaining notes are on the crystal's structure and ground state.", "The crystal lies 24 meV per atom above another structure of this formula, one from our own calculations in space group P2_1/c, whose strongest bonds, judged by their lengths, form layers."]}, "run_times": {"this_property": ["r²SCAN+SOC single point with band energies, 5 runs (8 atoms, 100 k-points): from 6 s (bands at 20 k-points) to 14 s (bands at 25 k-points) on 16 vCPUs, summing to 50 s.", "Gaussian-process model of a hybrid's correction to the bands, 3 runs: 2 to 3 s each on 4 vCPUs (Intel Xeon), summing to 7 s.", "HSE06+SOC single point with band energies, 2 runs (8 atoms, 60 k-points, light settings): 53 s (bands at 24 k-points) and 53 s (bands at 19 k-points) on 16 vCPUs (AMD EPYC).", "BoltzTraP2, band interpolation and Boltzmann transport (8 atoms, 14 bands, 239 irreducible k-points): 13 s on 4 vCPUs (Intel Xeon).", "BoltzTraP2, band interpolation and search for valleys (8 atoms, 14 bands, 239 irreducible k-points): 5 s on 4 vCPUs (Intel Xeon).", "Together these used 43 vCPU-minutes."]}}